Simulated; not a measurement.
{"formula": "Pd3Pt2Ag3", "space_group": "Immm", "property": "plasma frequency and Fermi velocity", "method": {"name": "r²SCAN", "program": "The DFT code and BoltzTraP2 26.3.1", "known_error": "In our tests on 28 metals, its plasma frequencies missed the measured ones by 13% in the median and were mostly too high, most of all in the magnets Fe and FeSn, at 1.7 and 2.6 times the measured."}, "notes": ["BoltzTraP2 interpolated the bands from 1734 irreducible k-points. The sums over the Fermi surface are at 300 K, without spin–orbit coupling. The plasma frequency is Drude's, unscreened. All electrons are taken to have one mean free path λ, which isn't calculated. Correlations that make electrons heavier are left out."], "structure": {"cell": {"a": 3.919, "b": 3.973, "c": 16.2}, "sites": [["Pd", "2a", 0, 0, 0], ["Pd", "4j", 0.5, 0, 0.1262], ["Pt", "4i", 0, 0, 0.2489], ["Ag", "2c", 0.5, 0.5, 0], ["Ag", "4j", 0.5, 0, 0.3757]], "relaxed_in": "r²SCAN", "starting_structure": "a calculated one from the Alexandria database"}, "values": {"plasma_frequency_eV": 5.27, "rms_fermi_velocity_1e5_m_per_s": 5.11, "resistivity_times_mean_free_path_1e-16_ohm_m2": 10.6, "lowest_plasma_frequency_eV": 4.61, "highest_plasma_frequency_eV": 5.65, "resistivity_times_mean_free_path_along_best_axis_1e-16_ohm_m2": 9.05, "resistivity_times_mean_free_path_along_worst_axis_1e-16_ohm_m2": 11.8}, "ground_state": {"method": "r²SCAN", "program": "dft", "energy_above_hull_meV_per_atom": 42, "magnetic_order": "none"}, "notes_on_the_results": {"notes": ["The plasma frequency is 5.65 eV along a, 5.49 along b and 4.61 along c, with a root mean square of 5.27. On their own k-mesh, these sums have 0.64 states per eV and atom at the Fermi level.", "The resistivity times λ is 9.05 × 10⁻¹⁶ Ω m² along a, 11.3 along b and 11.8 along c, with a harmonic mean of 10.6."]}, "run_times": {"this_property": ["r²SCAN single point with band energies (8 atoms, 392 k-points, bands at 110 k-points): 21 s on 4 vCPUs (AMD EPYC).", "r²SCAN single point with band energies, 7 runs (8 atoms, 392 k-points): from 13 s (bands at 282 k-points) to 29 s (bands at 867 k-points) on 16 vCPUs (AMD EPYC), summing to 2.1 min.", "BoltzTraP2, band interpolation and Boltzmann transport, 4 runs (8 atoms, 10 bands): from 9 s (110 irreducible k-points) to 29 s (1,734 irreducible k-points) on 4 vCPUs (AMD EPYC), summing to 66 s.", "Together these used 40 vCPU-minutes."]}}